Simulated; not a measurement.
{"formula": "La2Au2In", "space_group": "P4/mbm", "property": "Bader charges", "method": {"name": "r²SCAN, with Bader's analysis of the density", "program": "our DFT code", "known_error": "In our tests on over 100 crystals, our DFT code's and VASP's mean charges of an element differed by 0.01 e in the median, and by about 0.3 e at most, in perchlorates, where our DFT code's match a calculation with all the electrons."}, "notes": ["A Bader charge is not an oxidation state: in a salt it's usually smaller, and in an alloy it also counts how the atoms share the space.", "Our own script averages the atoms' charges, and gives any maximum of the density on a bond between two like atoms of a non-metal or metalloid to those atoms.", "Electrons between the atoms, as in an electride, count as an atom's unless the density has a maximum there.", "The values leave out spin–orbit coupling."], "values": {"mean_charges_e": {"La": 1.53, "Au": -1.31, "In": -0.44}, "mean_basin_volumes_Å3": {"La": 22.7, "Au": 28.7, "In": 31.1}}, "structure": {"cell": {"a": 8.183, "c": 3.994}, "sites": [["La", "4g", 0.1748, 0.6748, 0], ["Au", "4h", 0.3739, 0.8739, 0.5], ["In", "2b", 0, 0, 0.5]], "relaxed_in": "r²SCAN", "starting_structure": "a calculated one from the Alexandria database"}, "ground_state": {"method": "r²SCAN", "program": "our DFT code", "energy_above_hull_meV_per_atom": 0, "magnetic_order": "none"}, "run_times": {"this_property": ["Our DFT code, r²SCAN single point with Bader charges (10 atoms, 350 k-points): 33 s on 4 vCPUs (AMD EPYC)."]}}